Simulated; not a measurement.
{"formula": "NH4MnBr3", "space_group": "P6_3", "property": "effective masses", "method": {"name": "r²SCAN+U+rVV10 without spin–orbit coupling or phonons, as the bare bands' conductivity masses, averaged over each edge's carriers at 300 K", "program": "The DFT code and BoltzTraP2 26.3.1"}, "notes": ["A carrier's mass is the harmonic mean over directions.", "The distance to the next band is the least at one k-point, among the states within 0.1 eV of the edge.", "The masses are averaged over magnetic domains.", "The moments are held in their order, which a real crystal may have lost at 300 K. Another order, even of nearly the same energy, can halve or double a heavy mass.", "These masses can depend strongly on the U, and with the same U two codes differed by a quarter in one of our tests. Real carriers in such a crystal may hop as small polarons, which are left out.", "The remaining notes are on the crystal's structure and ground state.", "In our tests on five chlorides and bromides, the gap in r²SCAN with a U was up to 1.5 eV too narrow.", "r²SCAN+U+rVV10 can choose the wrong magnetic order, or give one to a crystal that really has none."], "caution": "Some of these results are doubtful; see the notes after them.", "values": {"electron_mass_mₑ": 0.92, "electron_masses_by_direction_mₑ": {"in the ab plane": 0.78, "along c": 1.5}, "electron_density_of_states_mass_mₑ": 0.67, "effective_density_of_conduction_states_at_300_K_per_cm3": 1.4e+19, "distance_to_the_next_conduction_band_of_its_spin_eV": 0.09, "hole_mass_mₑ": 4.1, "hole_masses_by_direction_mₑ": {"in the ab plane": 2.9, "along c": 21}, "hole_density_of_states_mass_mₑ": 7.0, "effective_density_of_valence_states_at_300_K_per_cm3": 4.6e+20, "distance_to_the_next_valence_band_of_its_spin_eV": 0.0}, "structure": {"cell": {"a": 7.436, "c": 6.485}, "sites": [["N", "2b", "1/3", "2/3", 0], ["H", "2b", "1/3", "2/3", 0.158], ["H", "6c", 0.2012, 0.5352, 0.9502], ["Mn", "2a", 0, 0, 0.1905], ["Br", "6c", 0.1208, 0.792, 0.4392]], "relaxed_in": "r²SCAN+U+rVV10 (U = 1.7 eV on Mn)", "starting_structure": "a guess, made by putting other elements into another crystal's structure, and relaxing or resizing it with learned potentials"}, "ground_state": {"method": "r²SCAN+U+rVV10", "program": "dft", "energy_above_hull_meV_per_atom": 6, "magnetic_order": "antiferromagnetic"}, "notes_on_the_results": {"notes": ["The magnetic cell is twice as large as the crystal's primitive cell. That folds the bands, so the next band can be the same one, brought from another wavevector."], "on_the_method": {"known_error": "We have no test on magnets or on bands as narrow as its holes', whose masses depend strongly on the functional and the U, and whose real carriers often hop as small polarons."}}, "run_times": {"this_property": ["r²SCAN+U+rVV10 single point with band energies, 7 runs (36 atoms, 108 k-points, spin-polarised): from 26 s (bands at 1 k-point) to 8.6 min (bands at 320 k-points) on 16 vCPUs, summing to 19 min.", "BoltzTraP2, band interpolation and Boltzmann transport (36 atoms, 22 bands, 520 irreducible k-points): 17 s on 4 vCPUs (AMD EPYC).", "Together these used 5.1 vCPU-hours."]}}